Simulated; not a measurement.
{"formula": "Ba2IrCuN", "space_group": "P4/mmm", "property": "orbital make-up of the electronic states", "method": {"name": "r²SCAN+rVV10, with Löwdin's projections of the states", "program": "our DFT code", "known_error": "In our tests on 61 crystals, our DFT code and VASP agreed within 0.05 eV on a centre and 1 point on a share nine times in ten, but another choice of orbitals often changes a share by 10 to 60% of itself, and typically moves a centre by 0.1 eV, or by 0.3 for an early metal's d and 0.7 for a metal's p."}, "notes": ["Our DFT code projects the states on free atoms' orbitals, made orthogonal by Löwdin's method, and our own script averages over energy, so counts and shares are approximate.", "A shell's centre is the mean energy of the middle 80% of its filled states, over all its element's atoms, and its marks are the means around their 10% and 90% points. Its count includes its share of the bonds, so a formally empty shell has one too.", "What a shell has below the lowest energy that is counted, as in the 2s bands of N, O and F, is left out, so its count can be short.", "Energies are from the Fermi level, and states are counted down to −12 eV, or −17 for Ba 5p. A shell may have gaps between its marks, so its centre is a mean and needn't be a level. Weight in a distant band can pull a mark far out, and the centre too.", "Densities of states are of both spins, and are converged to about 5%, except beside narrow peaks and in dips. Those at the Fermi level are averaged over about 0.1 eV, so beside a steep edge they take in its tail.", "The rest of the states lies in shells that aren't named, such as most elements' outer s, or in no orbital, as between the atoms. Most metals' empty p shells aren't projected on, so their neighbours' counts and shares take in part of that weight.", "The empty d shell of Ba is projected on for the shares, and not for the counts.", "The d shell of Ba is wide enough to take in part of the neighbours' states, so its weight at the Fermi level can be too high.", "These states are calculated without spin–orbit coupling, which would split Ba 5p and Ir 5d."], "values": {"filled_shells": {"Ba 5p": {"electrons_per_atom": 5.9, "centre_eV": -13.67, "lower_mark_eV": -14.2, "upper_mark_eV": -13.0}, "Ir 5d": {"electrons_per_atom": 7.8, "centre_eV": -2.83, "lower_mark_eV": -5.8, "upper_mark_eV": -1.5}, "Cu 3d": {"electrons_per_atom": 9.9, "centre_eV": -2.57, "lower_mark_eV": -2.8, "upper_mark_eV": -2.3}, "N 2p": {"electrons_per_atom": 4.2, "centre_eV": -4.77, "lower_mark_eV": -7.4, "upper_mark_eV": -1.8}}, "states_at_the_fermi_level_per_eV_per_atom": 0.37, "mean_states_per_eV_per_atom_in_ranges_from_the_fermi_level": {"−1.5 to 0 eV": 0.28, "−0.3 to 0 eV": 0.36, "0 to 0.3 eV": 0.38, "0 to 1.5 eV": 0.53}, "shares_at_the_fermi_level_percent": {"Ba 5d": 52, "Ir 5d": 18, "N 2p": 9, "Cu 3d": 2, "the rest": 20}, "states_at_the_fermi_level_per_eV_per_atom_of_its_element": {"Ba 5d": 0.49, "Ir 5d": 0.33, "Cu 3d": 0.036, "N 2p": 0.16}}, "structure": {"cell": {"a": 5.692, "c": 3.754}, "sites": [["Ba", "2e", 0, 0.5, 0.5], ["Ir", "1a", 0, 0, 0], ["Cu", "1c", 0.5, 0.5, 0], ["N", "1b", 0, 0, 0.5]], "relaxed_in": "r²SCAN+rVV10", "starting_structure": "a calculated one from the Open Quantum Materials Database"}, "ground_state": {"method": "r²SCAN+rVV10", "program": "our DFT code", "energy_above_hull_meV_per_atom": 36, "magnetic_order": "none"}, "notes_on_the_results": {"notes": ["Within 1.5 eV of the Fermi level the density of states, per eV and atom and averaged over about 0.1 eV, is highest (0.76) at +1.00 eV. Within 1.5 eV of the Fermi level it is lowest (0.17) at −1.00 eV."]}, "run_times": {"this_property": ["Our DFT code, r²SCAN+rVV10 single point with density of states, 2 runs (5 atoms, 360 k-points, 2,592-point k-mesh for the density of states): 33 to 37 s each on 4 vCPUs (AMD EPYC).", "Of these, the runs added for the analysis of the shells (methods run: r²SCAN+rVV10) used 2.2 vCPU-minutes.", "Of these, the runs added for the analysis of the Fermi level (methods run: r²SCAN+rVV10) used 2.5 vCPU-minutes.", "A calculation may also rest on runs that weren't added for it."]}}